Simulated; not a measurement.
{"material": "amorphous Si₆₁La₂₃Al₁₆ oxide", "family": "silicate, aluminate and oxynitride glasses", "design": {"Al": 16, "Mg": 0, "Sr": 0, "La": 23, "Y": 0, "Sc": 0, "Ta": 0, "Ti": 0, "nitrogen": 0}, "nominal_atomic_percent": {"Si": 21.75, "La": 8.2, "Al": 5.7, "O": 64.35}, "method": "A learned potential (a NEP fitted to r²SCAN) cooled 16 melts of about 401 atoms from 3810 K at 7 K/ps in LAMMPS. Anions were kept from pairing in the melts, and any percentage of N in the name is of the anions. The densities and neighbours are the potential's, at 300 K, over the 16 that stayed amorphous. The mean coordination counts the anions around a cation, which lie within 2.4 Å of Al, 3.2 Å of La and 2.1 Å of Si. The neighbours are counted in the same way. The rest are means over small cells, which the potential quenched faster. r²SCAN in the DFT code relaxed the atoms without spin, in a cell whose volume the potential had set, and HSE06 was run on the result. A gap lies between a cell's highest filled and lowest empty levels at Γ, so tail and defect states count. The formation energy is from the elements' crystals and O₂ and N₂ molecules, with no correction. The quench is many orders of magnitude faster than any real melt's, and the glass has no hydrogen or pores, so a deposited film may be denser or lighter. This composition may crystallise or unmix when it is really melted.", "check_against_measurements": {"summary": "This method's density was compared with 56 measurements on bulk silicate, aluminate and oxynitride glasses, of which 23 were new after the potential's last refit. It was 4% low on average and 11% low at worst, in the only glass with Ta, and a change between two glasses was off by 3.7% (root mean square). Only one glass had Ti, and every one with nitrogen also had Mg, Sr, Sc, Y or La. The number density is the same quantity over the known mean mass, so it has the same errors. No deposited film was compared, and nor was any gap, formation energy or coordination number.", "properties": {"density": {"bar": "met", "least_change_taken_as_resolved": "8%"}, "number density": {"bar": "met", "least_change_taken_as_resolved": "8%"}}}, "density_g_per_cm3": {"mean": 3.303, "standard_error": 0.01}, "atoms_per_nm3": {"mean": 67.803, "standard_error": 0.212}, "mean_coordination": {"mean": 4.684, "standard_error": 0.009}, "formation_energy_ev_per_atom": {"mean": -3.149, "standard_error": 0.01}, "r2scan_gap_ev": {"mean": 4.265, "standard_error": 0.069}, "hse06_gap_ev": {"mean": 5.676, "standard_error": 0.102}, "each_glass_density_g_per_cm3": [3.368, 3.313, 3.331, 3.282, 3.351, 3.27, 3.251, 3.283, 3.242, 3.286, 3.354, 3.318, 3.287, 3.37, 3.287, 3.254], "neighbours": {"Al": {"O": {"number": 4.082, "distance_angstrom": 1.774}}, "La": {"O": {"number": 6.909, "distance_angstrom": 2.578}}, "Si": {"O": {"number": 4.003, "distance_angstrom": 1.631}}}, "small_cells": {"asked": 6, "relaxed": 6, "with_hse06": 6, "whose_relaxation_ended_early": 0, "with_crystalline_order": 0}, "run_times": ["a learned potential's quench at 7 K/ps in LAMMPS, 4 melts to a run, 4 runs (401 atoms): 3,659 to 3,731 s each on 4 vCPUs (AMD EPYC).", "a learned potential's quench of 6 small cells in LAMMPS (81 atoms): 297 s on 4 vCPUs (AMD EPYC).", "r²SCAN relaxation, 6 runs (79 to 81 atoms): 24 to 92 s each on 16 vCPUs (AMD EPYC, Intel Xeon).", "r²SCAN single point, 6 runs (79 to 81 atoms): 6 to 9 s each on 16 vCPUs (AMD EPYC).", "HSE06 single point, 6 runs (79 to 81 atoms): 12 to 23 s each on 16 vCPUs (AMD EPYC)."]}